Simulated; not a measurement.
{"formula": "Ti4CoN2", "space_group": "Cmcm", "property": "plasma frequency and Fermi velocity", "method": {"name": "r²SCAN", "program": "The DFT code and BoltzTraP2 26.3.1", "known_error": "In our tests on 28 metals, its plasma frequencies missed the measured ones by 13% in the median and were mostly too high, most of all in the magnets Fe and FeSn, at 1.7 and 2.6 times the measured."}, "notes": ["BoltzTraP2 interpolated the bands from 1960 irreducible k-points. The sums over the Fermi surface are at 300 K, without spin–orbit coupling. The plasma frequency is Drude's, unscreened. All electrons are taken to have one mean free path λ, which isn't calculated. Correlations that make electrons heavier are left out.", "These are the figures of the magnetic order that is given, and can change much with that order.", "The remaining notes are on the crystal's structure and ground state.", "r²SCAN can give a metal moments that are too large, or that the real one lacks, and can choose the wrong order."], "values": {"plasma_frequency_eV": 2.71, "rms_fermi_velocity_1e5_m_per_s": 2.83, "resistivity_times_mean_free_path_1e-16_ohm_m2": 20.2, "lowest_plasma_frequency_eV": 2.0, "highest_plasma_frequency_eV": 3.54, "resistivity_times_mean_free_path_along_best_axis_1e-16_ohm_m2": 12.5, "resistivity_times_mean_free_path_along_worst_axis_1e-16_ohm_m2": 34.5}, "structure": {"cell": {"a": 3.002, "b": 10.154, "c": 10.747}, "sites": [["Ti", "4a", 0, 0, 0], ["Ti", "4c", 0, 0.4283, 0.25], ["Ti", "8f", 0, 0.2671, 0.61], ["Co", "4c", 0, 0.1103, 0.25], ["N", "8f", 0, 0.3656, 0.0594]], "relaxed_in": "r²SCAN", "starting_structure": "a calculated one from the Alexandria database"}, "ground_state": {"method": "r²SCAN", "program": "dft", "energy_above_hull_meV_per_atom": 21, "magnetic_order": "antiferromagnetic"}, "notes_on_the_results": {"notes": ["The plasma frequency is 3.54 eV along a, 2.36 along b and 2.00 along c, with a root mean square of 2.71. On their own k-mesh, these sums have 0.41 states per eV and atom at the Fermi level.", "The resistivity times λ is 12.5 × 10⁻¹⁶ Ω m² along a, 25.3 along b and 34.5 along c, with a harmonic mean of 20.2."]}, "run_times": {"this_property": ["r²SCAN single point with band energies, 15 runs (28 atoms, 288 k-points, spin-polarised): from 54 s (bands at 60 k-points) to 2.7 min (bands at 387 k-points) on 16 vCPUs, summing to 29 min.", "BoltzTraP2, band interpolation and Boltzmann transport, 5 runs (28 atoms, 26 bands): from 5 s (60 irreducible k-points) to 35 s (1,960 irreducible k-points) on 4 vCPUs (AMD EPYC), summing to 66 s.", "Together these used 7.9 vCPU-hours."]}}